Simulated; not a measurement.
{"formula": "BaAuSb", "space_group": "I4_1md", "property": "Bader charges", "method": {"name": "r²SCAN+rVV10, with Bader's analysis of the density", "program": "our DFT code", "known_error": "In our tests on over 100 crystals, our DFT code's and VASP's mean charges of an element differed by 0.01 e in the median, and by about 0.3 e at most, in perchlorates, where our DFT code's match a calculation with all the electrons."}, "notes": ["A Bader charge is not an oxidation state: in a salt it's usually smaller, and in an alloy it also counts how the atoms share the space.", "Our own script averages the atoms' charges, and gives any maximum of the density on a bond between two like atoms of a non-metal or metalloid to those atoms.", "Electrons between the atoms, as in an electride, count as an atom's unless the density has a maximum there.", "The values leave out spin–orbit coupling."], "caution": "The crystal's structure or ground state is in some doubt; see the notes after the results.", "structure": {"cell": {"a": 4.732, "c": 16.462}, "sites": [["Ba", "4a", 0, 0, 0], ["Au", "4a", 0, 0, 0.4159], ["Sb", "4a", 0, 0, 0.5832]], "relaxed_in": "r²SCAN+rVV10", "starting_structure": "a calculated one from the Alexandria database"}, "values": {"mean_charges_e": {"Ba": 1.35, "Au": -0.82, "Sb": -0.53}, "mean_basin_volumes_Å3": {"Ba": 27.8, "Au": 30.7, "Sb": 33.6}}, "ground_state": {"method": "r²SCAN+rVV10", "program": "our DFT code", "energy_above_hull_meV_per_atom": 47, "magnetic_order": "none"}, "notes_on_the_results": {"notes": ["The remaining notes are on the crystal's structure and ground state.", "The crystal lies 47 meV per atom above another structure of this formula, a measured one (COD 2200818) in space group P6_3/mmc.", "The ground state's bands, in r²SCAN+rVV10, touch or overlap only slightly, and that functional can close a real gap."]}, "run_times": {"this_property": ["Our DFT code, r²SCAN+rVV10 single point with Bader charges (6 atoms, 512 k-points): 31 s on 4 vCPUs (AMD EPYC)."]}}